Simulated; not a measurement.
{"formula": "Y2RhPd", "space_group": "P4/mmm", "property": "electric field gradients and quadrupole couplings", "method": {"name": "r²SCAN", "program": "our DFT code", "known_error": "In our tests on 74 crystals, 83 quadrupole couplings of various elements lay typically 10% from the measured ones, and within 25% four times in five, though small ones can be far off."}, "notes": ["The gradients are for atoms at rest. Vzz is the tensor's principal value of largest size. A coupling is the size of eQVzz/h, for the isotope's tabulated quadrupole moment Q (Stone, IAEA, INDC(NDS)-0833, 2021).", "The gradient at Pd is what is left of large parts that cancel. In our repeats of gradients over 0.3 × 10²¹ V/m² that passed our other checks, our DFT code's and VASP's sizes differed by over a quarter at 3 of 36 sites of Pd and 12 of 55 of Pt."], "caution": "Some of these results are doubtful; see the notes after them.", "structure": {"cell": {"a": 3.441, "c": 6.981}, "sites": [["Y", "2g", 0, 0, 0.2429], ["Rh", "1c", 0.5, 0.5, 0], ["Pd", "1d", 0.5, 0.5, 0.5]], "relaxed_in": "r²SCAN", "starting_structure": "a calculated one from the Alexandria database"}, "values": {"sites": {"Y": {"Vzz_1e21_V_per_m2": -0.64, "asymmetry": 0.0}, "Rh": {"Vzz_1e21_V_per_m2": 1.13, "asymmetry": 0.0}, "Pd": {"Vzz_1e21_V_per_m2": -0.74, "asymmetry": 0.0, "Vzz_axis": "along c", "isotope": "105Pd", "quadrupole_coupling_size_MHz": 11.8, "highest_NQR_line_MHz": 3.54}}}, "ground_state": {"method": "r²SCAN", "program": "our DFT code", "energy_above_hull_meV_per_atom": 14, "magnetic_order": "none"}, "notes_on_the_results": {"notes": ["At Pd, a coarser mesh of k-points changes the gradient by 14%.", "By Löwdin's projections, Pd's d orbitals hold 9.34 electrons, and dxy + dx²−y² − (dxz + dyz)/2 − dz² is +0.01, with z along the axis of Vzz. These counts move charge from anions to cations, so they compare only between sites with like neighbours, and to about 0.03 electron. A positive imbalance makes Vzz more positive, but uneven p orbitals, which aren't counted, often outweigh it.", "At Y and Rh, a coarser mesh of k-points may change the gradient by up to a quarter, or by 0.04 × 10²¹ V/m² where it is small.", "The remaining notes are on the crystal's structure and ground state.", "Learned potentials relaxed some other structures of this formula and put them higher, and DFT didn't calculate them, so one may still be lower."]}, "run_times": {"this_property": ["Our DFT code, r²SCAN single point with electric field gradients (4 atoms, 11,638 k-points): 15 s on 16 vCPUs (AMD EPYC).", "Our DFT code, r²SCAN single point with electric field gradients (4 atoms, 4,624 k-points): 25 s on 4 vCPUs (AMD EPYC).", "Our DFT code, r²SCAN single point (4 atoms, 2,560 k-points): 20 s on 4 vCPUs (AMD EPYC).", "Together these used 7.0 vCPU-minutes."]}}